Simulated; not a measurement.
{"material": "amorphous Sc₀.₅Si₀.₅O₁.₀₇N₀.₄₆ on GaN", "family": "amorphous insulators on GaN and silicon carbide", "design": {"channel": "GaN", "host": "Si", "guest": "Sc", "share": 0.5, "nitrogen": 0.3}, "what": "one cell of amorphous Sc₀.₅Si₀.₅O₁.₀₇N₀.₄₆", "formula": "Sc23N21O49Si23", "method": "Quenched from the melt with the learned potential PET-MAD, which also gave the vibrations, and relaxed with its cell in r²SCAN (our DFT code). The gap with vibrations is from one snapshot, so its difference from the gap at rest is noisy. A gap is at Γ. It passes over one filled level for every 20 anions, and up to as many empty ones that are spread over fewer than ten atoms. The optical permittivity is from r²SCAN in VASP.", "check_against_measurements": {"summary": "Barriers for holes were compared with 18 photoemission values from three groups, mostly of simple oxides on GaN. A change of insulator within one group's values was 0.63 eV off, against 1.03 eV for predicting no change, but among the metal oxides alone it was hardly better than predicting no change. Barriers for electrons failed the same check (1.6 eV off, no better than no change), and oxynitrides, the interface's own dipole and the other properties are unchecked.", "properties": {"barrier for holes": {"bar": "missed, with an error in a change of 0.63 eV, where 0.5 was allowed and predicting no change gives 1.03", "least_change_taken_as_resolved": "0.65 eV"}}, "failed": {"barrier for electrons": "an error in a change of 1.63 eV, against a bar of 0.50 and 1.60 for predicting no change"}}, "known_limit": "Against 12 measured cases on GaN and SiC, ten of this method's conduction edges were within about 0.8 eV, as often high as low. MgO's was about 3 eV too low, and that of an oxide of Al and Ti 1.5 eV too high. So a change in the barrier for electrons between insulators was no better than predicting none.", "caveats": ["By our own rule, a cell is partly crystallised if its cations' strongest Bragg peak is over half a perfect crystal's. Glassy ones have 0.15 to 0.4 of it, and some lie between.", "The hybrid's gaps of these glasses can miss those of real films by about 2 eV either way. Silica's is 9.9 eV against a measured 8.9 (Afanas'ev and Stesmans, 2000), and MgO's barriers on GaN are 2.3 eV for holes and 0.1 for electrons, against a measured 1.2 and 2.8 (Supardan and colleagues, 2019)."], "quench_ps": 13.8, "partly_crystallised": false, "density_g_cm3": 3.082, "optical_permittivity_zz": 3.654, "gap_ev": {"r2scan": 3.916, "hse06": 5.05, "dielectric_dependent_pbe0": 5.817, "dielectric_dependent_pbe0_with_vibrations": 5.6}, "cations": {"Sc": {"anions_around": 5.913, "median_bond_angstrom": 2.156}, "Si": {"anions_around": 4.043, "median_bond_angstrom": 1.668}}, "largest_force_left_ev_angstrom": 0.027, "structure_from_learned_potential": {"lattice_angstrom": [[11.449, 0.0, 0.0], [0.0, 11.449, 0.0], [0.0, 0.0, 11.449]], "sites_fractional": [["O", 0.4848, 0.7224, 0.6584], ["Si", 0.8106, 0.6293, 0.6211], ["O", 0.2675, 0.112, 0.2604], ["Sc", 0.6213, 0.0576, 0.832], ["Sc", 0.0712, 0.7728, 0.6912], ["O", 0.4549, 0.8653, 0.1524], ["Si", 0.9356, 0.9899, 0.8901], ["Sc", 0.2414, 0.0359, 0.4123], ["Sc", 0.1653, 0.6814, 0.9423], ["O", 0.9644, 0.2747, 0.5079], ["O", 0.5517, 0.0555, 0.285], ["O", 0.4676, 0.5484, 0.181], ["N", 0.1271, 0.6028, 0.6231], ["O", 0.0165, 0.6603, 0.8223], ["Si", 0.5726, 0.2494, 0.9869], ["N", 0.2978, 0.4923, 0.9725], ["O", 0.7332, 0.5034, 0.3613], ["Si", 0.9943, 0.8203, 0.0721], ["O", 0.4703, 0.9802, 0.7827], ["N", 0.4801, 0.1414, 0.9451], ["O", 0.7917, 0.1238, 0.393], ["Si", 0.6029, 0.2522, 0.5763], ["O", 0.0792, 0.7277, 0.4301], ["Sc", 0.1978, 0.2413, 0.8067], ["O", 0.258, 0.1698, 0.5379], ["O", 0.5191, 0.3644, 0.5911], ["Sc", 0.8382, 0.3941, 0.4731], ["Sc", 0.0128, 0.6147, 0.2495], ["O", 0.8238, 0.0721, 0.8435], ["Si", 0.7336, 0.8577, 0.9973], ["O", 0.2404, 0.8666, 0.3232], ["Sc", 0.5804, 0.6611, 0.7907], ["Si", 0.2078, 0.3944, 0.0384], ["O", 0.1113, 0.9158, 0.581], ["N", 0.0948, 0.3259, 0.686], ["Sc", 0.3877, 0.1102, 0.6503], ["O", 0.5433, 0.3449, 0.261], ["O", 0.6811, 0.2395, 0.8845], ["N", 0.6365, 0.9514, 0.4873], ["O", 0.3546, 0.2865, 0.732], ["Si", 0.3876, 0.0455, 0.8818], ["O", 0.2179, 0.772, 0.8005], ["Si", 0.7418, 0.7933, 0.2528], ["O", 0.0041, 0.5231, 0.4027], ["Sc", 0.1906, 0.3282, 0.5239], ["O", 0.8826, 0.9496, 0.5147], ["Sc", 0.2947, 0.5652, 0.16], ["Si", 0.4155, 0.4038, 0.678], ["O", 0.6267, 0.1953, 0.1073], ["O", 0.5111, 0.6236, 0.9592], ["N", 0.7125, 0.7674, 0.112], ["N", 0.8854, 0.8937, 0.9979], ["Si", 0.7844, 0.4445, 0.2363], ["Sc", 0.8614, 0.6545, 0.9033], ["O", 0.9862, 0.6796, 0.0458], ["N", 0.4558, 0.5052, 0.778], ["N", 0.5158, 0.3861, 0.0093], ["O", 0.9952, 0.1045, 0.6489], ["N", 0.8463, 0.6978, 0.32], ["Sc", 0.9612, 0.4149, 0.0336], ["Si", 0.7676, 0.989, 0.426], ["O", 0.3234, 0.969, 0.9845], ["O", 0.1227, 0.852, 0.0142], ["N", 0.894, 0.2502, 0.997], ["N", 0.7971, 0.9199, 0.2996], ["O", 0.0, 0.906, 0.7945], ["Si", 0.218, 0.7394, 0.3861], ["O", 0.7302, 0.3019, 0.5624], ["O", 0.924, 0.7199, 0.5812], ["Sc", 0.3125, 0.6337, 0.6372], ["Si", 0.8251, 0.2185, 0.8733], ["Sc", 0.171, 0.9505, 0.8656], ["N", 0.8195, 0.3148, 0.2906], ["O", 0.3177, 0.4589, 0.5871], ["O", 0.9051, 0.4855, 0.8935], ["O", 0.6844, 0.4751, 0.14], ["O", 0.4102, 0.0077, 0.4843], ["N", 0.0584, 0.1926, 0.1682], ["Sc", 0.5575, 0.781, 0.506], ["Si", 0.5363, 0.0426, 0.4261], ["Sc", 0.5332, 0.0282, 0.1041], ["Si", 0.7226, 0.6434, 0.3892], ["O", 0.2853, 0.712, 0.0769], ["N", 0.6449, 0.9712, 0.9857], ["O", 0.562, 0.1845, 0.4545], ["Si", 0.976, 0.2454, 0.6491], ["O", 0.0196, 0.8206, 0.2109], ["N", 0.2733, 0.0795, 0.7915], ["N", 0.0495, 0.0761, 0.9316], ["O", 0.0518, 0.0531, 0.4159], ["O", 0.5678, 0.1564, 0.6745], ["O", 0.1472, 0.2896, 0.3544], ["N", 0.9031, 0.5126, 0.5996], ["Sc", 0.5401, 0.7135, 0.1345], ["Sc", 0.2842, 0.8752, 0.1358], ["Sc", 0.6578, 0.2153, 0.2843], ["Si", 0.1891, 0.2287, 0.2314], ["N", 0.1207, 0.3063, 0.9614], ["O", 0.7561, 0.6176, 0.7505], ["O", 0.2074, 0.6348, 0.2896], ["O", 0.3176, 0.7179, 0.4837], ["N", 0.6991, 0.665, 0.5321], ["N", 0.6177, 0.7276, 0.3213], ["O", 0.1224, 0.4942, 0.106], ["Sc", 0.0147, 0.4907, 0.7407], ["Sc", 0.9545, 0.1999, 0.3311], ["O", 0.7151, 0.77, 0.8844], ["O", 0.8765, 0.272, 0.7499], ["Sc", 0.9462, 0.8424, 0.369], ["Si", 0.0308, 0.1916, 0.022], ["Si", 0.0169, 0.6038, 0.5223], ["Si", 0.4425, 0.497, 0.9275], ["Si", 0.5477, 0.4317, 0.1529], ["Si", 0.0124, 0.009, 0.5472], ["O", 0.8979, 0.5031, 0.1754], ["O", 0.2665, 0.3259, 0.1522]]}, "structure_after_r2scan": {"lattice_angstrom": [[11.214, -0.22, -0.187], [-0.22, 11.767, 0.244], [-0.187, 0.244, 11.274]], "sites_fractional": [["O", 0.4844, 0.7269, 0.6592], ["Si", 0.8112, 0.6192, 0.6274], ["O", 0.265, 0.1402, 0.2671], ["Sc", 0.6233, 0.0585, 0.8288], ["Sc", 0.0708, 0.7762, 0.7042], ["O", 0.4692, 0.8572, 0.1569], ["Si", 0.9355, 0.9943, 0.896], ["Sc", 0.2326, 0.0436, 0.4065], ["Sc", 0.1609, 0.6811, 0.956], ["O", 0.9701, 0.2776, 0.5016], ["O", 0.5368, 0.059, 0.2786], ["O", 0.462, 0.5368, 0.1721], ["N", 0.1373, 0.6074, 0.6408], ["O", 0.0143, 0.6545, 0.8311], ["Si", 0.5733, 0.2492, 0.978], ["N", 0.2973, 0.5026, 0.9518], ["O", 0.7255, 0.4975, 0.3623], ["Si", 0.9949, 0.8272, 0.0872], ["O", 0.4672, 0.9812, 0.779], ["N", 0.4851, 0.1379, 0.9364], ["O", 0.7856, 0.1163, 0.3736], ["Si", 0.6063, 0.25, 0.5669], ["O", 0.0881, 0.7248, 0.4393], ["Sc", 0.2043, 0.2364, 0.8067], ["O", 0.2511, 0.1686, 0.5325], ["O", 0.5286, 0.3614, 0.5819], ["Sc", 0.8513, 0.4022, 0.4713], ["Sc", 0.0003, 0.6319, 0.2603], ["O", 0.8238, 0.0753, 0.8417], ["Si", 0.7356, 0.8526, 0.9971], ["O", 0.2439, 0.8697, 0.3216], ["Sc", 0.5922, 0.6646, 0.7862], ["Si", 0.2094, 0.4047, 0.0205], ["O", 0.094, 0.9146, 0.5749], ["N", 0.1007, 0.328, 0.686], ["Sc", 0.3842, 0.1103, 0.6457], ["O", 0.5376, 0.3383, 0.2521], ["O", 0.682, 0.243, 0.8758], ["N", 0.6238, 0.9472, 0.4792], ["O", 0.3584, 0.2846, 0.7198], ["Si", 0.3895, 0.0413, 0.8785], ["O", 0.2068, 0.7899, 0.8233], ["Si", 0.7367, 0.7839, 0.2565], ["O", 0.0051, 0.5269, 0.4148], ["Sc", 0.1964, 0.3276, 0.5227], ["O", 0.8707, 0.9563, 0.5203], ["Sc", 0.2864, 0.5526, 0.1717], ["Si", 0.4242, 0.4004, 0.6646], ["O", 0.6311, 0.1958, 0.1016], ["O", 0.5192, 0.6167, 0.9476], ["N", 0.7117, 0.7589, 0.1125], ["N", 0.8872, 0.9016, 0.0096], ["Si", 0.7766, 0.4518, 0.2349], ["Sc", 0.8629, 0.6384, 0.9199], ["O", 0.9885, 0.6907, 0.0577], ["N", 0.4597, 0.5036, 0.7613], ["N", 0.511, 0.3807, 0.9967], ["O", 0.9973, 0.109, 0.6494], ["N", 0.8395, 0.6917, 0.3337], ["Sc", 0.9557, 0.398, 0.0649], ["Si", 0.7579, 0.9845, 0.4183], ["O", 0.3365, 0.9668, 0.9926], ["O", 0.1301, 0.8563, 0.0382], ["N", 0.8957, 0.2433, 0.9954], ["N", 0.7934, 0.9065, 0.3065], ["O", 0.9969, 0.9119, 0.8026], ["Si", 0.2236, 0.7422, 0.3839], ["O", 0.7382, 0.2949, 0.5456], ["O", 0.9248, 0.7146, 0.5808], ["Sc", 0.3248, 0.6196, 0.6331], ["Si", 0.8258, 0.218, 0.8686], ["Sc", 0.1688, 0.9525, 0.8808], ["N", 0.8204, 0.3232, 0.28], ["O", 0.3251, 0.457, 0.5688], ["O", 0.9116, 0.4766, 0.9146], ["O", 0.6775, 0.4795, 0.1317], ["O", 0.3986, 0.0118, 0.4846], ["N", 0.0573, 0.2218, 0.1683], ["Sc", 0.5442, 0.7742, 0.4974], ["Si", 0.5255, 0.0423, 0.4221], ["Sc", 0.5351, 0.0201, 0.0973], ["Si", 0.7111, 0.6319, 0.396], ["O", 0.3031, 0.7014, 0.0807], ["N", 0.6447, 0.9615, 0.9816], ["O", 0.5578, 0.1808, 0.448], ["Si", 0.9804, 0.2464, 0.6466], ["O", 0.0082, 0.8195, 0.2304], ["N", 0.27, 0.0766, 0.7904], ["N", 0.0544, 0.079, 0.9401], ["O", 0.044, 0.0674, 0.4162], ["O", 0.5708, 0.1556, 0.6691], ["O", 0.1606, 0.3232, 0.3492], ["N", 0.9071, 0.5104, 0.6122], ["Sc", 0.5319, 0.7045, 0.1257], ["Sc", 0.2963, 0.8585, 0.1401], ["Sc", 0.6513, 0.2152, 0.2782], ["Si", 0.1941, 0.2554, 0.2334], ["N", 0.1282, 0.3052, 0.9524], ["O", 0.764, 0.6101, 0.7611], ["O", 0.2026, 0.6454, 0.284], ["O", 0.3359, 0.7141, 0.4736], ["N", 0.69, 0.6489, 0.5406], ["N", 0.608, 0.7145, 0.3215], ["O", 0.1215, 0.4973, 0.0854], ["Sc", 0.0195, 0.481, 0.7609], ["Sc", 0.9458, 0.2035, 0.3271], ["O", 0.7246, 0.7686, 0.8828], ["O", 0.8789, 0.2722, 0.7436], ["Sc", 0.939, 0.8324, 0.3994], ["Si", 0.0362, 0.1955, 0.0195], ["Si", 0.0243, 0.6035, 0.535], ["Si", 0.4435, 0.4963, 0.9124], ["Si", 0.5395, 0.4263, 0.1419], ["Si", 0.0047, 0.0165, 0.5482], ["O", 0.8937, 0.516, 0.1779], ["O", 0.273, 0.3505, 0.1473]]}, "run_times": ["r²SCAN and HSE06 on the channel's crystal in our DFT code (4 atoms): 11 s on 16 vCPUs (Intel Xeon).", "melt, quench and vibrations of the glass with PET-MAD, 6 runs (116 atoms): 2,148 to 4,333 s each on 4 vCPUs (AMD EPYC).", "r²SCAN relaxation of the glass in our DFT code, 6 runs (116 atoms): 137 to 401 s each on 16 vCPUs (AMD EPYC, Intel Xeon).", "levels of the glass in our DFT code, once with HSE06 and twice with dielectric-dependent PBE0, 6 runs (116 atoms): 233 to 393 s each on 16 vCPUs (AMD EPYC, Intel Xeon).", "melt and quench of the insulator on the channel with PET-MAD, 10 runs (297 atoms): 944 to 4,767 s each on 16 vCPUs (AMD EPYC, Intel Xeon).", "r²SCAN relaxation of the stack in our DFT code, 10 runs (387 atoms): 344 to 1,534 s each on 16 vCPUs (AMD EPYC, Intel Xeon)."]}